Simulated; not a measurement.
{"formula": "Dy4Si2O7S3", "space_group": "I4_1/amd", "property": "refractive index and optical absorption", "method": {"name": "r²SCAN by independent particles, moved to HSE06's gap, without excitons, local fields, phonons or spin–orbit coupling", "program": "our DFT code", "known_error": "We have no test with 4f electrons held in the core, and in our tests on 54 other crystals with direct gaps over 1.2 eV, it missed the refractive index measured below the gap by 3% on average."}, "notes": ["The 4f electrons of Dy are held in the core, so every transition from or to them is missing, and the real crystal can absorb light below these onsets.", "The onsets share the error of HSE06's gap. In our tests on six semiconductors with 4f electrons in the core, HSE06's gap was narrower than the measured one, mostly an edge of absorption, by 0.35 eV on average and by up to 0.6.", "The remaining notes are on the crystal's structure and ground state.", "Dy is calculated as trivalent, with its 4f electrons held in the core, so their moment and levels are left out. Its PAW file is pslibrary's, regenerated with an added f projector that was set by agreement with VASP.", "The gap in r²SCAN is usually too narrow, but the 4f levels that are left out, above all Pr's and Tb's, can really lie inside a wide gap, and make the real one narrower still."], "values": {"refractive_index_at_long_wavelengths": 2.16, "electronic_permittivity": 4.68, "refractive_index_at_589_nm": 2.23, "refractive_index_at_589_nm_by_polarisation": {"across c": 2.23, "along c": 2.24}, "birefringence_at_long_wavelengths": 0.004, "birefringence_at_589_nm": 0.007, "abbe_number": 23, "onset_of_direct_absorption_at_1_per_μm_eV": 3.96, "onset_above_band_gap_eV": 0.34, "onset_of_direct_absorption_at_10_per_μm_eV": 4.44, "direct_absorption_at_589_nm_per_μm": 0, "efficiency_of_an_ideal_solar_cell_0.5_μm_thick_by_direct_absorption_percent": 0.1}, "structure": {"origin_choice": 2, "cell": {"a": 11.644, "c": 13.615}, "sites": [["Dy", "16g", 0.1722, 0.4222, 0.875], ["Dy", "16h", 0, 0.0134, 0.3408], ["Si", "16h", 0, 0.1247, 0.0961], ["O", "8e", 0, 0.25, 0.1484], ["O", "16h", 0, 0.0173, 0.1738], ["O", "32i", 0.1228, 0.1087, 0.0416], ["S", "4a", 0, 0.75, 0.125], ["S", "4b", 0, 0.25, 0.375], ["S", "16f", 0.3535, 0, 0]], "relaxed_in": "r²SCAN", "starting_structure": "a measured one from the Crystallography Open Database"}, "ground_state": {"method": "r²SCAN", "program": "our DFT code", "energy_above_hull_meV_per_atom": 0, "magnetic_order_without_4f_moments": "none"}, "notes_on_the_results": {"notes": ["Every transition is moved up by 0.55 eV, which makes the least direct gap 3.61 eV, as in HSE06. That is also its band gap.", "The transition across r²SCAN's least direct gap, at Γ, is forbidden or nearly so: its Kane energy 2|p|²/m is under 0.01 eV. The first transition at that point whose mean Kane energy is 1 eV or more lies 0.86 eV higher.", "Direct absorption that is under 1 per μm, but can still matter in a thick piece, begins at the least direct gap of 3.61 eV.", "Some polarisation reaches 1 per μm at 3.89 eV, and at 4.13 eV all of them do, a spread of 0.24 eV. By axis, it is first reached at 4.13 eV across c and 3.89 eV along c.", "Up to 11 eV, the mean ε₂, smoothed by 0.1 eV, has a peak of 6.2 at 6.5 eV."]}, "run_times": {"this_property": ["Our DFT code, HSE06 single point with band energies (64 atoms, 2×2×2 k-mesh, bands at 2 k-points): 4.5 min on 32 vCPUs (AMD EPYC).", "Our DFT code, r²SCAN single point with independent-particle optics (64 atoms, 3×3×3 k-mesh, 498 bands, k·p interpolation between the k-points): 1.9 min on 16 vCPUs (AMD EPYC).", "Our DFT code, r²SCAN single point with independent-particle optics (64 atoms, 3×3×3 k-mesh, 1 k-point for the optics, 181 empty bands): 49 s on 16 vCPUs (AMD EPYC).", "Together these used 3.1 vCPU-hours."]}}